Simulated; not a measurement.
{"formula": "CuAuIn2Se4", "space_group": "I-42m", "property": "phonon spectrum", "method": {"name": "harmonic phonons by finite displacements in r²SCAN+rVV10", "program": "Our DFT code for the forces and phonopy 4.13 for the interpolation, with our own scripts for the force constants and sums", "known_error": "In our tests of r²SCAN, 11 of 136 crystals with a measured structure had an imaginary mode, and in 7 crystals whose lowest mode was at 20i to 73i cm⁻¹, VASP's lay within 9 cm⁻¹ of it."}, "notes": ["The force constants are from frozen waves at 4 distinct wavevectors, on a superlattice that is at least 11 Å across.", "The electrons are smeared by 0.15 eV, which weakens any anomaly that comes from the Fermi surface.", "The zone's boundary is listed only where a wave doubles the cell.", "In a metal an imaginary mode can depend on the functional: in our test on a compound without moments, one of about 70i cm⁻¹ in r²SCAN was a real 75 in PBEsol.", "The k-points can move a metal's low modes far: in our tests a denser mesh raised one by half in one metal, and made a large imaginary one real in another.", "The dispersion's lines are in the reciprocal axes of the conventional cell, and run from Γ up to the wave that doubles the primitive cell. A point with * is interpolated, which is least sure for the lowest branches, and can make a real mode imaginary.", "A negative frequency is an imaginary one.", "Wavevectors q are in the reciprocal axes of the conventional cell.", "The values leave out spin–orbit coupling.", "The remaining notes are on the crystal's structure and ground state.", "r²SCAN+rVV10 puts Cu's and Ag's filled d levels too high, so such a compound's gap is typically 0.6 to 1.1 eV too narrow, and can close."], "caution": "Some of these results are doubtful; see the notes after them.", "values": {"has_imaginary_modes": true, "most_imaginary_frequency_cm-1": -27, "most_imaginary_at": "q = (0, 0, 1)", "highest_frequency_cm-1": 227, "optical_frequencies_at_gamma_cm-1": [-24, 12, 12, 59, 67, 67, 115, 121, 121, 167, 167, 172, 177, 184, 189, 198, 198, 206, 206, 210, 216], "frequencies_at_zone_boundary_cm-1": {"q = (0, 0, 1)": [-27, 17, 17, 42, 42, 48, 57, 57, 92, 93, 123, 123, 154, 175, 175, 183, 188, 196, 197, 197, 205, 205, 206, 227], "q = (1/2, 0, 1/2)": [-20, 22, 27, 42, 55, 58, 60, 66, 92, 105, 113, 121, 155, 168, 169, 182, 188, 190, 201, 202, 203, 207, 217, 217], "q = (1/2, 1/2, 0)": [-6, 12, 15, 34, 39, 42, 54, 60, 103, 107, 110, 127, 155, 169, 170, 188, 191, 194, 194, 197, 202, 203, 208, 224]}, "dispersion_cm-1": {"(ζ, 0, 0)": {"ζ = 0": [-24, 0, 0, 0, 12, 12, 59, 67, 67, 115, 121, 121, 167, 167, 172, 177, 184, 189, 198, 198, 206, 206, 210, 216], "ζ = 1/4*": [-23, 14, 20, 28, 40, 49, 55, 66, 69, 113, 120, 120, 164, 165, 175, 182, 182, 186, 199, 201, 204, 209, 210, 216], "ζ = 1/2*": [-20, 24, 26, 45, 51, 58, 62, 66, 89, 108, 114, 118, 159, 160, 174, 180, 189, 190, 201, 203, 203, 207, 215, 218], "ζ = 3/4*": [-23, 21, 23, 49, 51, 51, 57, 61, 95, 96, 120, 121, 155, 163, 177, 180, 191, 194, 200, 201, 204, 206, 214, 221], "ζ = 1": [-27, 17, 17, 42, 42, 48, 57, 57, 92, 93, 123, 123, 154, 175, 175, 183, 188, 196, 197, 197, 205, 205, 206, 227]}, "(ζ, ζ, 0)": {"ζ = 0": [-24, 0, 0, 0, 12, 12, 59, 67, 67, 115, 121, 121, 167, 167, 172, 177, 184, 189, 198, 198, 206, 206, 210, 216], "ζ = 1/8*": [-23, 8, 13, 20, 26, 41, 57, 67, 67, 114, 118, 123, 165, 166, 175, 181, 181, 187, 198, 202, 205, 207, 211, 216], "ζ = 1/4*": [-20, 17, 20, 32, 42, 51, 62, 65, 73, 112, 112, 126, 162, 166, 174, 183, 185, 186, 198, 203, 204, 206, 212, 216], "ζ = 3/8*": [-15, 16, 20, 37, 44, 48, 52, 62, 96, 109, 109, 127, 158, 168, 172, 186, 189, 190, 196, 203, 203, 204, 207, 222], "ζ = 1/2": [-6, 12, 15, 34, 39, 42, 54, 60, 103, 107, 110, 127, 155, 169, 170, 188, 191, 194, 194, 197, 202, 203, 208, 224]}, "(0, 0, ζ)": {"ζ = 0": [-24, 0, 0, 0, 12, 12, 59, 67, 67, 115, 121, 121, 167, 167, 172, 177, 184, 189, 198, 198, 206, 206, 210, 216], "ζ = 1/4*": [-24, 3, 3, 20, 20, 27, 58, 66, 66, 114, 121, 121, 168, 168, 170, 178, 179, 194, 198, 198, 206, 206, 213, 215], "ζ = 1/2*": [-24, 11, 11, 31, 31, 52, 54, 63, 63, 111, 122, 122, 163, 171, 171, 179, 182, 197, 197, 197, 206, 206, 212, 219], "ζ = 3/4*": [-26, 16, 16, 39, 39, 50, 59, 59, 75, 104, 123, 123, 156, 174, 174, 181, 186, 197, 197, 197, 205, 205, 208, 225], "ζ = 1": [-27, 17, 17, 42, 42, 48, 57, 57, 92, 93, 123, 123, 154, 175, 175, 183, 188, 196, 197, 197, 205, 205, 206, 227]}}, "density_of_states": {"bin_width_cm-1": 20, "percent_of_modes": [4, 7, 13, 6, 3, 9, 4, 3, 10, 16, 20, 1], "percent_imaginary": 4.2}, "mean_frequency_cm-1": null, "zero_point_energy_meV_per_atom": null, "vibrational_entropy_J_per_K_mol_atoms": null, "isochoric_heat_capacity_J_per_K_mol_atoms": null}, "structure": {"cell": {"a": 5.918, "c": 11.695}, "sites": [["Cu", "2a", 0, 0, 0], ["Au", "2b", 0, 0, 0.5], ["In", "4d", 0, 0.5, 0.25], ["Se", "8i", 0.2353, 0.2353, 0.1159]], "relaxed_in": "r²SCAN+rVV10", "starting_structure": "a calculated one from the Alexandria database"}, "ground_state": {"method": "r²SCAN+rVV10", "program": "our DFT code", "energy_above_hull_meV_per_atom": 55, "magnetic_order": "none"}, "notes_on_the_results": {"notes": ["The imaginary modes weren't calculated again with more k-points, although too few can make one where the bands are steep.", "There are imaginary modes at 4 of the 4 wavevectors that were calculated. The lowest calculated mode is 27i cm⁻¹ at the zone-boundary point q = (0, 0, 1). It has 80% of its kinetic energy on Au and 12% on Se, and moves the atoms mostly along c. Au moves furthest. So the crystal, as calculated, would distort at 0 K, unless zero-point motion prevents it. Heat can make such a structure stable, which harmonic phonons can't show.", "The sums over the modes don't count as values, since they need every mode to be real. With every imaginary mode, which is 4.2% of all, taken as a real one of the same size, the sums over the zone give a mean frequency of 127 cm⁻¹, a zero-point energy of 23.6 meV per atom, and at 298 K an entropy of 44.0 and a heat capacity of 24.0 J/(K·mol of atoms). The lowest gap in the spectrum runs from 127 to 154 cm⁻¹.", "It's calculated as a metal, without LO–TO splitting, so if the real crystal has a gap, the top of each band of modes may be too low."]}, "run_times": {"this_property": ["Our DFT code, r²SCAN+rVV10 single point (8 atoms, 576 k-points): 34 s on 4 vCPUs (AMD EPYC).", "Our DFT code, r²SCAN+rVV10 single point, 34 runs: from 31 s (8 atoms, 576 k-points) to 77 s (16 atoms, 288 k-points) on 16 vCPUs (AMD EPYC), summing to 33 min.", "phonopy, phonon spectrum and thermal properties from given force constants (8 atoms): 1 s on 4 vCPUs (Intel Xeon).", "phonopy, phonon density of states from given force constants (8 atoms): 1 s on 4 vCPUs (Intel Xeon).", "phonopy, phonon dispersion from given force constants (8 atoms): 1 s on 4 vCPUs (Intel Xeon).", "Together these used 8.7 vCPU-hours."]}}